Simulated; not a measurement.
{"formula": "Co3Ni4Pt2", "space_group": "C2/m", "property": "orbital make-up of the electronic states", "method": {"name": "r²SCAN, with Löwdin's projections of the states", "program": "our DFT code", "known_error": "In our tests on 61 crystals, our DFT code and VASP agreed within 0.05 eV on a centre and 1 point on a share nine times in ten, but another choice of orbitals often changes a share by 10 to 60% of itself, and typically moves a centre by 0.1 eV, or by 0.3 for an early metal's d and 0.7 for a metal's p."}, "notes": ["Our DFT code projects the states on free atoms' orbitals, made orthogonal by Löwdin's method, and our own script averages over energy, so counts and shares are approximate.", "A shell's centre is the mean energy of the middle 80% of its filled states, over all its element's atoms, and its marks are the means around their 10% and 90% points. Its count includes its share of the bonds, so a formally empty shell has one too.", "Energies are from the Fermi level, and states are counted down to −12 eV. A shell may have gaps between its marks, so its centre is a mean and needn't be a level. Weight in a distant band can pull a mark far out, and the centre too.", "Densities of states are of both spins, and are converged to about 5%, except beside narrow peaks and in dips. Those at the Fermi level are averaged over about 0.1 eV, so beside a steep edge they take in its tail.", "The rest of the states lies in shells that aren't named, such as most elements' outer s, or in no orbital, as between the atoms. Most metals' empty p shells aren't projected on, so their neighbours' counts and shares take in part of that weight.", "These states are calculated without spin–orbit coupling, which would split Pt 5d.", "The remaining notes are on the crystal's structure and ground state.", "r²SCAN puts the magnetic metals Cr, Fe and Co too low in energy beside many of their compounds, so one that has been made can seem unstable, most of all where that element is among its competing phases.", "r²SCAN can give a metal moments that are too large, or that the real one lacks, and can choose the wrong order."], "values": {"filled_shells": {"Co 3d": {"electrons_per_atom": 7.7, "centre_eV": -2.78, "lower_mark_eV": -5.1, "upper_mark_eV": -0.7}, "Ni 3d": {"electrons_per_atom": 8.8, "centre_eV": -2.28, "lower_mark_eV": -4.5, "upper_mark_eV": -0.9}, "Pt 5d": {"electrons_per_atom": 9.0, "centre_eV": -4.15, "lower_mark_eV": -5.9, "upper_mark_eV": -1.2}}, "states_at_the_fermi_level_per_eV_per_atom": 0.86, "mean_states_per_eV_per_atom_in_ranges_from_the_fermi_level": {"−1.5 to 0 eV": 1.41, "−0.3 to 0 eV": 0.88, "0 to 0.3 eV": 1.01, "0 to 1.5 eV": 0.86}, "shares_at_the_fermi_level_percent": {"Ni 3d": 42, "Co 3d": 37, "Pt 5d": 11, "the rest": 10}, "states_at_the_fermi_level_per_eV_per_atom_of_its_element": {"Co 3d": 0.96, "Ni 3d": 0.81, "Pt 5d": 0.44}}, "structure": {"cell": {"a": 8.007, "b": 3.62, "c": 7.696, "beta": 107.45}, "sites": [["Co", "2a", 0, 0, 0], ["Co", "4i", 0.3396, 0, 0.4483], ["Ni", "4i", -0.0011, 0, 0.3379], ["Ni", "4i", 0.3315, 0, 0.1096], ["Pt", "4i", 0.3338, 0, 0.7755]], "relaxed_in": "r²SCAN", "starting_structure": "a calculated one from the Alexandria database"}, "ground_state": {"method": "r²SCAN", "program": "our DFT code", "energy_above_hull_meV_per_atom": 34, "magnetic_order": "ferromagnetic"}, "notes_on_the_results": {"notes": ["Within 1.5 eV of the Fermi level the density of states, per eV and atom and averaged over about 0.1 eV, is highest (2.36) at −1.20 eV. Within 1.5 eV of the Fermi level it is lowest (0.32) at the upper end of that range."]}, "run_times": {"this_property": ["Our DFT code, r²SCAN single point with density of states (9 atoms, 605 k-points, 3,600-point k-mesh for the density of states, spin-polarised): 1.9 min on 16 vCPUs (AMD EPYC)."]}}